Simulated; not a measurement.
{"formula": "Mg2CoF6", "space_group": "R3", "property": "magnetic ordering temperature, exchange couplings and magnons", "method": {"name": "r²SCAN+U (U = 2.3 eV on Co) fit to collinear orders' energies, with a classical Monte Carlo", "program": "The DFT code and UppASD 6.0.2", "known_error": "On oxides and fluorides with a U it was mostly too low, and came within a quarter of the measured ordering temperature for 7 of 9 in our first test but only 1 of 11 in a second, where it gave 0.1 to 2 times the measured one, and it was far too high for a ferromagnetic iodide."}, "notes": ["These values belong to the calculated collinear order, which may well not be the real one, and another order would have others.", "The couplings are from the energies of collinear orders, with the relaxed crystal held. 18 runs were made, in cells of up to 36 atoms. The k-meshes have 24 to 49 points.", "The remaining notes are on the crystal's structure and ground state.", "In our tests on five chlorides and bromides, the gap in r²SCAN with a U was up to 1.5 eV too narrow. We have tested no fluoride, whose gap may be several eV too narrow.", "r²SCAN+U can choose the wrong magnetic order, or give one to a crystal that really has none."], "caution": "The crystal's structure or ground state is in some doubt; see the notes after the results.", "structure": {"cell": {"a": 5.173, "c": 13.943}, "sites": [["Mg", "3a", 0, 0, 0], ["Mg", "3a", 0, 0, 0.198], ["Co", "3a", 0, 0, 0.5049], ["F", "9b", 0.0115, 0.3399, 0.5916], ["F", "9b", 0.0308, 0.6286, 0.7666]], "relaxed_in": "r²SCAN+U (U = 2.3 eV on Co)", "starting_structure": "a calculated one from the Alexandria database"}, "values": {"curie_temperature_K": null}, "ground_state": {"method": "r²SCAN+U", "program": "dft", "energy_above_hull_meV_per_atom": 85, "magnetic_order": "ferromagnetic", "kind_of_order_is_decided_in_this_method": false}, "notes_on_the_results": {"notes": ["They are fitted to E = −Σ J e·e over pairs of unit vectors, so a positive J favours parallel spins. There are 6 couplings, out to 9.2 Å, which take in those of longer bonds. Of the couplings, 1 is too small to tell from none, and taken as none. The fit misses the energies by 0.00 meV per spin, where those energies span 0.02 meV per spin. The spins are Co 3.0 μB, by the orders' net moments.", "No coupling reaches 0.01 meV, so its spins are as good as free, and there are no values.", "The remaining notes are on the crystal's structure and ground state.", "The magnetic order is undecided, since the lowest states are too close to rank with confidence."]}, "run_times": {"this_property": ["r²SCAN+U single point, 2 runs (18 atoms, 49 k-points, spin-polarised): 16 to 20 s each on 4 vCPUs (AMD EPYC).", "r²SCAN+U single point, 16 runs (spin-polarised): from 9 s (18 atoms, 48 k-points) to 35 s (36 atoms, 24 k-points) on 16 vCPUs, summing to 5.4 min.", "Together these used 89 vCPU-minutes."]}}